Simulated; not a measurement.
{"formula": "CsKNa2Se2", "space_group": "P4mm", "property": "spin–orbit splittings at the band edges", "method": {"name": "r²SCAN with spin–orbit coupling", "program": "dft", "known_error": "In our tests on 11 semiconductors with no atom heavier than tellurium, r²SCAN's split-off energies were typically 5% under the measured ones (in Carrier and Wei, arXiv:cond-mat/0403409), while its gaps are usually too narrow, and its spin splittings have had only one test against measurement (Sakano et al., arXiv:1205.3005)."}, "notes": ["The bands, and so the gap, were made self-consistent with spin–orbit coupling, with no atom moved.", "The remaining notes are on the crystal's structure and ground state.", "The gap in r²SCAN+rVV10 is typically 20 to 30% too narrow, by our tests."], "structure": {"cell": {"a": 4.848, "c": 7.898}, "sites": [["Cs", "1a", 0, 0, 0], ["K", "1b", 0.5, 0.5, 0.3022], ["Na", "2c", 0.5, 0, 0.6468], ["Se", "1a", 0, 0, 0.4411], ["Se", "1b", 0.5, 0.5, 0.8519]], "relaxed_in": "r²SCAN+rVV10", "starting_structure": "a calculated one from the Open Quantum Materials Database"}, "values": {"r²SCAN_gap_without_the_coupling_eV": 2.58, "r²SCAN_gap_with_the_coupling_eV": 2.46, "valence_top_at": "Z", "conduction_bottom_at": "Γ", "valence_spin_splitting_meV": 0, "valence_spin_splitting_coefficient_α_eV_Å": "under 0.05", "conduction_spin_splitting_meV": 0, "conduction_spin_splitting_coefficient_α_eV_Å": "under 0.05"}, "ground_state": {"method": "r²SCAN+rVV10", "program": "dft", "energy_above_hull_meV_per_atom": 24, "magnetic_order": "none"}, "notes_on_the_results": {"notes": ["Without the coupling, neither edge is a threefold level that lies clear of the other bands, so no split-off energy is given.", "Spins at the valence edge: the band's two branches lie within 1 meV of each other. Near Z they have no splitting that is linear in k, or one with a coefficient under 0.05 eV Å.", "Spins at the conduction edge: the band's two branches lie within 1 meV of each other. Near Γ they have no splitting that is linear in k, or one with a coefficient under 0.05 eV Å. The fit gives about 0.013, which is too small to be resolved here."]}, "run_times": {"this_property": ["r²SCAN single point, 2 runs (6 atoms): 7 s (75 k-points) and 22 s (192 k-points) on 4 vCPUs (Intel Xeon).", "r²SCAN single point with band energies, 2 runs (6 atoms, 75 k-points): 16 s (bands at 12 k-points) and 30 s (bands at 59 k-points) on 4 vCPUs (Intel Xeon).", "r²SCAN+SOC single point with band energies (6 atoms, 75 k-points, with a search for the band edges over many further k-points): 19 s on 16 vCPUs (Intel Xeon).", "Together these used 10 vCPU-minutes."]}}